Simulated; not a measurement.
{"property": "formation energy and charge levels of a defect in a 2D semiconductor or insulator", "host": "monolayer SnS₂ (1T)", "formula": "SnS2", "defect": "Cu on a site of Sn beside an adatom of H", "symbol": "Cu_Sn–H_ad", "series": ["Atoms on a site of Sn, beside an adatom of H, in monolayer SnS₂, with what is put in changing", "Monolayers with Cu on the site of a cation beside H as an adatom, with the host changing"], "method": "Plane-wave PAW DFT in our DFT code, on a free-standing monolayer that repeats only in its plane, with no symmetry and no vibrations. r²SCAN+rVV10 made 109 rough relaxations in a cell of 36 sites at one k-point, from different sites, remade bonds, random moves and net spins, and from the lowest neutral shapes among 120 relaxations in a learned potential. The search had no starts from the learned potential PET-MAD. In 3,051 other cases its starts gave a neutral form over 0.1 eV (4% of a typical gap) below the other first starts' in 1.0%, and such a form of another defect in 2.4%. That test covered only neutral states. r²SCAN+rVV10 relaxed the lowest few at each charge in the main cell of 108 sites at Γ, and HSE06, which has no dispersion here, relaxed the lowest few of those, and each charge's shape at the next. r²SCAN+rVV10 also tried HSE06's lowest. rev-vdW-DF2 relaxed only r²SCAN+rVV10's lowest, or failing that HSE06's. Each of these three functionals has its own lattice, which is held. Forces were brought under 0.025 eV/Å. The charges from −2 to +2 were tried. The screened hybrid is a single point on HSE06's structure. It is r²SCAN with a share of exact exchange that follows the sheet's calculated screening, from 13% at short range to 100% at long range. Spin–orbit coupling is only in the values that name it, which are single points with any moment along the normal. Each listed charge's lowest state in the main cell was tested by our DFT code's search for lower electronic states. A charged cell is corrected to a lone defect by our own form of the dielectric-slab correction (after Komsa and others, Phys. Rev. X 4, 031044), with r²SCAN+rVV10's static polarisabilities and the far atoms' potentials.", "lab_check_and_known_error": "This kind missed its lab check for levels, sites and ionisation energies, and passed it for the type of doping. The levels were measured by tunnelling in Mo and W dichalcogenides on substrates, while these sheets are free, and are themselves uncertain by 0.1 to 0.35 eV. With spin–orbit shifts added, HSE06's one-electron levels missed 21 measured depths by 0.30 eV on average (14% of the gap, against a mark of 10%), mostly by being shallower, and ordered 87% of clearly different pairs rightly. Its charge transition levels missed 12 by 0.29 eV (15%), the screened hybrid's by 0.27 (14%), and both ordered only 55% rightly. HSE06 had the measured type of doping in 24 of 26 cases, and the site, shape or spin in 10 of 14, some of them measured on thicker crystals, and two hosts' ionisation energies missed by 3% on average. Before doubtful measurements were set aside those were 25 of 29, 10 of 15 and, for three hosts, 6%. No formation energy was checked against a measurement. In r²SCAN+rVV10, and mostly in Mo and W dichalcogenides, a cell about twice as large moved formation energies and levels by 0.02 eV on average (under 1% of the mean energy or gap), though a shallow carrier's can move by 0.2. In that functional VASP repeated 49 formation energies to 0.02 eV on average (0.7% of their mean size), and 99 levels to under 0.01 eV (0.3% of the gap). In 59 cases from across this kind, a search with three times the starts found an HSE06 state that was over 0.1 eV lower (4% of a typical gap) at 10 of 195 charges, by up to 0.85 eV, though at none in a Mo or W dichalcogenide.", "definitions": "A defect counts as named while its guests stay near their sites and no other atom leaves its own by most of a bond. Other defects of the same atoms, such as swaps, weren't searched in full. Charge transition levels are thermodynamic, between the lowest shapes and spins found at each charge, and include the weakly screened energy of charging a sheet in vacuum. Of the band gaps, only the screened hybrid's and G₀W₀'s have that energy too, so a level just beyond another method's edge (a negative depth) can be inside a free sheet's gap. The screened hybrid's depths can be a few tenths of an eV too large, as its gap is mostly wider than G₀W₀'s and lacks spin–orbit coupling. A substrate or a dielectric would narrow the gap, and make donors and acceptors shallower. A carrier spreads over the cell if its mean weight on the outer half of the atoms is over 60% of that on all. A charge that is only such a carrier isn't counted, and a method that doesn't hold a charge has no value for its levels. A defect that is positive at mid-gap acts as a donor, and one that is negative as an acceptor, while a neutral one may still be a deep trap. There two charges are given where a level lies within 0.1 eV, and a neutral defect's spread carrier counts as given up. The screening length is 2π times the in-plane polarisability. One-electron levels are Kohn–Sham eigenvalues above that method's valence band, aligned by the far atoms with no charge correction. They're among the ten bands on either side of the last filled one, less those that spread over the cell. Without spin or spin–orbit coupling each holds two electrons. HSE06's solid reservoirs have r²SCAN+rVV10's cells, which are scaled to its own minimum unless they hold layers, chains or molecules. In a limit that is rich in one of the host's elements, the monolayer sets the other's, and no further compound is considered. A method in which the monolayer is unstable against its elements has no such limits. Heights count from the bent sheet, and nearest atoms are in Å from the defect's middle, with z along the normal. Moments are Hirshfeld's. A small v is a vacancy.", "notes": ["Cu_Sn–H_ad(+1) is counted, in r²SCAN+rVV10 and the runs that start from it, with another shape. There: One Cu lies 0.11 Å along the normal and 0.13 Å sideways from a site of Sn, with 5 S at 2.28 (×4) and 2.49 Å. From it, that site's other neighbours are 1 S at 3.06 Å. One H lies 1.08 Å beyond the sheet's outer plane of atoms, leaning from its nearest atom, with 1 S at 1.35 Å. Around a taken site of Sn, S–S has closed from 3.66 to 3.19 Å and S–S has closed from 3.66 to 3.21 Å. The sheet bends by 0.2 Å across the cell. The Cu and the H are 4.41 Å apart.", "At the charge +2 the atoms ended in HSE06 as another defect than when neutral, or didn't settle, so the levels and the stable charges leave it out.", "In the screened hybrid the charge -2 is stable over less than 0.15 eV, which is within the method's error."], "host_values": {"lattice_constants_Å": {"HSE06": [3.66], "r²SCAN+rVV10": [3.655], "rev-vdW-DF2": [3.683]}, "bonds_in_HSE06_Å": {"Sn–S": [2.56]}, "band_gap_eV": {"HSE06": 2.52, "screened hybrid": 3.58, "r²SCAN+rVV10": 1.95, "rev-vdW-DF2": 1.48, "r²SCAN+rVV10 with spin–orbit coupling": 1.96, "G₀W₀ from r²SCAN, on HSE06's structure": 3.38}, "valence_band_from_the_vacuum_eV": {"HSE06": -7.44, "screened hybrid": -8.03, "r²SCAN+rVV10": -7.11, "rev-vdW-DF2": -6.95, "r²SCAN+rVV10 with spin–orbit coupling": -7.11}, "static_screening_length_in_r²SCAN+rVV10_Å": 46.2, "carriers_trapped_by_the_perfect_sheet": {"about": "In the same cells and methods, the sheet with no defect was searched for a pair of holes or of electrons that traps itself, from joined atoms and broken bonds, and in HSE06 for a single carrier, from a few distortions. A positive depth means that they are lower trapped than in the band, and a negative one that the state is metastable. No barrier to trapping was calculated, and none of this was checked against a measurement.", "states": [{"carriers": "two holes", "structure_in_HSE06": "Of the host's atoms, these have drawn together: S–S from 3.66 to 2.11 Å. Of the host's atoms, these have drawn apart: S–Sn from 2.56 to 3.73 Å and S–Sn from 2.56 to 3.74 Å. The sheet bends by 0.2 Å across the cell.", "transition": "(+2/0)", "above_the_valence_band_eV": {"HSE06": 0.08, "screened hybrid": 0.51, "r²SCAN+rVV10": -0.37}}]}, "formation_energy_eV_per_formula_unit": {"HSE06": -1.36, "r²SCAN+rVV10": -1.38, "rev-vdW-DF2": -1.11}}, "formation_energy_when_neutral_eV": {"from fcc Cu, H₂ gas and α-Sn": {"HSE06": 1.76, "r²SCAN+rVV10": 1.71, "rev-vdW-DF2": 1.49}, "on the two limits": "They are lower bounds, since a guest's own compounds with the host's elements may form first, which can raise them by several eV.", "Sn-rich, with Cu from fcc Cu and H from H₂ gas": {"HSE06": 1.76, "r²SCAN+rVV10": 1.71, "rev-vdW-DF2": 1.49}, "S-rich, with Cu from fcc Cu and H from H₂ gas": {"HSE06": 0.4, "r²SCAN+rVV10": 0.33, "rev-vdW-DF2": 0.38}}, "energy_to_part_it_into_its_two_neutral_defects_eV": {"HSE06": 1.93, "r²SCAN+rVV10": 1.88, "rev-vdW-DF2": 1.53}, "charge_with_the_Fermi_level_at_mid_gap": {"HSE06": "0", "screened hybrid": "0", "r²SCAN+rVV10": "0", "rev-vdW-DF2": "0"}, "charges_stable_within_the_gap": {"HSE06": [1, 0, -1], "screened hybrid": [1, 0, -1, -2]}, "charge_transition_levels": [{"transition": "(+1/0)", "caution": "Some of these results are doubtful; see the notes after them.", "from_the_vacuum_eV": {"HSE06": -6.6, "screened hybrid": -6.83, "r²SCAN+rVV10": -6.99, "rev-vdW-DF2": -6.93, "r²SCAN+rVV10 with spin–orbit coupling": -6.99}, "above_the_valence_band_eV": {"HSE06": 0.84, "screened hybrid": 1.2, "r²SCAN+rVV10": 0.13, "rev-vdW-DF2": 0.01, "r²SCAN+rVV10 with spin–orbit coupling": 0.12}, "below_the_conduction_band_eV": {"HSE06": 1.68, "screened hybrid": 2.38, "r²SCAN+rVV10": 1.83, "rev-vdW-DF2": 1.47, "r²SCAN+rVV10 with spin–orbit coupling": 1.83}, "notes_on_the_results": {"caution": ["At the charge +1, r²SCAN+rVV10 has another shape or spin than HSE06, and rev-vdW-DF2 starts from that."]}}, {"transition": "(0/-1)", "from_the_vacuum_eV": {"HSE06": -5.84, "screened hybrid": -5.85, "r²SCAN+rVV10": -5.58, "rev-vdW-DF2": -5.5, "r²SCAN+rVV10 with spin–orbit coupling": -5.58}, "above_the_valence_band_eV": {"HSE06": 1.6, "screened hybrid": 2.18, "r²SCAN+rVV10": 1.54, "rev-vdW-DF2": 1.45, "r²SCAN+rVV10 with spin–orbit coupling": 1.53}, "below_the_conduction_band_eV": {"HSE06": 0.92, "screened hybrid": 1.41, "r²SCAN+rVV10": 0.42, "rev-vdW-DF2": 0.04, "r²SCAN+rVV10 with spin–orbit coupling": 0.42}}, {"transition": "(-1/-2)", "from_the_vacuum_eV": {"HSE06": -4.52, "screened hybrid": -4.5, "r²SCAN+rVV10": -4.42, "rev-vdW-DF2": -4.63, "r²SCAN+rVV10 with spin–orbit coupling": -4.42}, "above_the_valence_band_eV": {"HSE06": 2.93, "screened hybrid": 3.53, "r²SCAN+rVV10": 2.69, "rev-vdW-DF2": 2.32, "r²SCAN+rVV10 with spin–orbit coupling": 2.69}, "below_the_conduction_band_eV": {"HSE06": -0.4, "screened hybrid": 0.06, "r²SCAN+rVV10": -0.74, "rev-vdW-DF2": -0.83, "r²SCAN+rVV10 with spin–orbit coupling": -0.73}}], "agreement_of_the_methods": "HSE06, r²SCAN+rVV10 and rev-vdW-DF2 agree on the sign of the formation energy from the elements, and span 0.27 eV, or 15% of the largest. HSE06, screened hybrid, r²SCAN+rVV10 and rev-vdW-DF2 agree on its charge at mid-gap. From the vacuum, the 4 functionals' (+1/0) levels span 0.39 eV, or 15% of HSE06's gap. From the vacuum, the 4 functionals' (0/-1) levels span 0.35 eV, or 14% of HSE06's gap. From the vacuum, the 4 functionals' (-1/-2) levels span 0.21 eV, or 8% of HSE06's gap.", "states": [{"charge": 1, "method": "HSE06", "net_spin_μB": 1, "structure": "One S lies 1.32 Å along the normal and 0.81 Å sideways from a site of Sn, with 1 S at 2.02 Å and 1 Cu at 2.26 Å. From it, that site's other neighbours are 4 S at 3.28, 3.47, 3.68 and 3.77 Å. One Cu lies 0.87 Å along the normal and 0.17 Å sideways from a site of Sn, with 4 S at 2.25 (×2), 2.27 and 2.29 Å. One H lies 1.62 Å along the normal and 1.25 Å sideways from a site of Sn, with 1 S at 1.37 Å. A site of S is empty, and around it Sn–Sn is 4.16 Å, against 3.66 Å in the perfect sheet. The two sites are 2.56 Å apart. The sheet bends by 0.2 Å across the cell. The Cu and the H are 2.90 Å apart.", "largest_moments_μB": ["Cu 0.40", "S 0.29", "S 0.14", "S 0.05"], "Bader_charges_e": ["S -0.29", "Cu +0.65", "H +0.12"], "one_electron_levels_in_the_gap_eV": {"HSE06": ["0.15: up, filled, 84% on S, 8% on Cu, 6% on Sn", "0.21: up, filled, 85% on S, 6% on Cu, 6% on Sn", "0.28: down, filled, 84% on S, 7% on Sn, 5% on Cu", "1.81: down, empty, 57% on S, 36% on Cu, 6% on Sn"], "r²SCAN+rVV10 with spin–orbit coupling": ["0.43: empty", "0.92: empty", "1.03: empty"]}, "charge_correction_eV": 0.61, "nearest_atoms": ["S 0.73 -0.04 1.31", "Cu 0.21 -0.42 -0.85", "H -1.02 -1.12 1.68", "S -2.20 -1.80 1.85", "S 2.17 -1.44 1.59", "S 2.08 0.56 -1.62", "S -1.81 0.51 -1.29", "S 0.02 -2.66 -1.30", "Sn -2.00 2.71 -0.24", "Sn 2.16 2.69 -0.35", "Sn -1.78 -3.71 0.12", "Sn -3.65 -0.54 0.12", "Sn 3.88 -0.49 -0.13", "S 3.80 1.67 1.28", "S 0.06 3.57 -1.47", "S -1.74 4.63 1.35", "S 1.92 4.61 1.29", "Sn 1.86 -3.68 0.02", "S -3.59 1.65 1.46", "S 0.08 -4.73 1.55"], "next_states_found": [{"higher_by_eV": {"HSE06": 0.53}, "net_spin_μB": 1, "structure": "One Cu lies 0.09 Å along the normal and 0.09 Å sideways from a site of Sn, with 5 S at 2.26 (×4) and 2.59 Å. From it, that site's other neighbours are 1 S at 3.05 Å. One H lies 1.09 Å beyond the sheet's outer plane of atoms, leaning from its nearest atom, with 1 S at 1.35 Å. Around a taken site of Sn, S–S has closed from 3.66 to 3.19 Å (×2). The sheet bends by 0.2 Å across the cell. The Cu and the H are 4.40 Å apart."}]}, {"charge": 0, "method": "HSE06", "net_spin_μB": 0, "structure": "One Cu lies 0.09 Å along the normal and 0.11 Å sideways from a site of Sn, with 5 S at 2.27 (×4) and 2.71 Å. From it, that site's other neighbours are 1 S at 3.11 Å. One H lies 1.04 Å beyond the sheet's outer plane of atoms, leaning from its nearest atom, with 1 S at 1.35 Å. Around a taken site of Sn, S–S has closed from 3.66 to 3.19 Å and S–S has closed from 3.66 to 3.21 Å. The sheet bends by 0.2 Å across the cell. The Cu and the H are 4.45 Å apart.", "Bader_charges_e": ["Cu +0.71", "H +0.04"], "one_electron_levels_in_the_gap_eV": {"HSE06": ["0.33: filled, 87% on S, 8% on Cu", "1.90: empty, 70% on S, 26% on Cu"], "r²SCAN+rVV10 with spin–orbit coupling": ["0.49 (×2): filled", "1.28 (×2): empty"]}, "nearest_atoms": ["Cu 1.53 0.89 -0.06", "H -1.53 -0.89 2.63", "S -0.57 -0.33 1.87", "S 1.32 -1.08 -1.18", "S -0.28 1.68 -1.18", "S 1.53 2.74 1.27", "S 3.14 -0.04 1.27", "S 3.40 1.96 -1.71", "S -2.27 -3.46 1.58", "S -4.13 -0.24 1.58", "Sn -0.42 -2.36 0.20", "Sn -2.26 0.82 0.20", "Sn 5.06 0.90 -0.23", "Sn 3.31 3.94 -0.23", "Sn -0.34 3.94 0.04", "Sn 3.24 -2.27 0.04", "Sn -4.09 -2.36 0.13", "S -2.23 -1.28 -1.24"], "next_states_found": [{"higher_by_eV": {"HSE06": 0.07}, "net_spin_μB": 0, "structure": "One Cu lies 0.13 Å along the normal and 0.13 Å sideways from a site of Sn, with 5 S at 2.27 (×2), 2.29 (×2) and 2.67 Å. From it, that site's other neighbours are 1 S at 3.42 Å. One H lies 1.81 Å along the normal and 1.22 Å sideways from a site of Sn, with 1 S at 1.35 Å. Around a taken site of Sn, S–S has closed from 3.66 to 3.20 Å (×2). The sheet bends by 0.3 Å across the cell. The Cu and the H are 2.43 Å apart."}, {"higher_by_eV": {"HSE06": 0.31}, "net_spin_μB": 0, "structure": "One S lies 1.60 Å along the normal and 0.78 Å sideways from a site of Sn, with 1 S at 2.03 Å and 1 Cu at 2.37 Å. From it, that site's other neighbours are 4 S at 3.39, 3.55, 3.85 and 3.90 Å. One Cu lies 0.71 Å along the normal and 0.15 Å sideways from a site of Sn, with 4 S at 2.24, 2.28, 2.31 and 2.37 Å. One H lies 1.67 Å along the normal and 1.20 Å sideways from a site of Sn, with 1 S at 1.40 Å. A site of S is empty, and around it Sn–Sn is 4.14 Å, against 3.66 Å in the perfect sheet. The two sites are 2.56 Å apart. The sheet bends by 0.2 Å across the cell. The Cu and the H are 2.77 Å apart."}]}, {"charge": -1, "method": "HSE06", "net_spin_μB": 1, "structure": "One Cu lies 0.14 Å along the normal and 0.17 Å sideways from a site of Sn, with 5 S at 2.39 (×2), 2.42 (×2) and 2.57 Å. From it, that site's other neighbours are 1 S at 3.11 Å. One H lies 0.99 Å beyond the sheet's outer plane of atoms, leaning from its nearest atom, with 1 S at 1.35 Å. The Cu and the H are 4.47 Å apart.", "largest_moments_μB": ["Cu 0.48", "S 0.13", "S 0.13", "S 0.11", "S 0.11"], "Bader_charges_e": ["Cu +0.77", "H +0.02"], "one_electron_levels_in_the_gap_eV": {"HSE06": ["0.09: up, filled, 92% on S, 8% on Sn", "0.46: up, filled, 84% on S, 12% on Cu", "0.80: up, filled, 83% on S, 14% on Cu", "0.12: down, filled, 92% on S, 8% on Sn", "0.21: down, filled, 91% on S, 6% on Sn", "0.57: down, filled, 81% on S, 15% on Cu"], "r²SCAN+rVV10 with spin–orbit coupling": ["0.05 (×2): filled", "0.10: filled", "0.14 (×3): filled", "0.26: filled", "0.74: filled", "0.92: filled", "1.12: filled"]}, "charge_correction_eV": 0.6, "nearest_atoms": ["Cu 1.56 0.90 -0.12", "H -1.56 -0.90 2.52", "S -0.59 -0.34 1.77", "S -0.37 1.73 -1.27", "S 1.32 -1.18 -1.27", "S 1.48 2.82 1.35", "S 3.19 -0.12 1.34", "S 3.37 1.95 -1.62", "S -2.27 -3.45 1.51", "S -4.13 -0.24 1.50", "Sn -0.41 -2.36 0.09", "Sn -2.25 0.83 0.09", "Sn 5.01 0.85 -0.11", "Sn 3.24 3.91 -0.11", "Sn -0.36 3.90 0.04", "Sn 3.20 -2.26 0.04", "Sn -4.09 -2.36 0.05", "S -2.25 -1.30 -1.34"], "next_states_found": [{"higher_by_eV": {"HSE06": 0.03}, "net_spin_μB": 1, "structure": "One Cu lies 0.20 Å along the normal and 0.19 Å sideways from a site of Sn, with 5 S at 2.38 (×2), 2.44 (×2) and 2.53 Å. From it, that site's other neighbours are 1 S at 3.42 Å. One H lies 1.68 Å along the normal and 1.19 Å sideways from a site of Sn, with 1 S at 1.35 Å. The sheet bends by 0.1 Å across the cell. The Cu and the H are 2.38 Å apart."}]}, {"charge": -2, "method": "HSE06", "net_spin_μB": 0, "structure": "One Cu lies 1.30 Å along the normal from a site of Sn, with 3 S at 2.24 Å. From it, that site's other neighbours are 3 S at 3.56 and 3.63 (×2) Å. One H lies 0.87 Å beyond the sheet's outer plane of atoms, leaning from its nearest atom, with 1 S at 1.34 Å. The Cu and the H are 4.86 Å apart.", "Bader_charges_e": ["Cu +0.51", "H +0.01"], "one_electron_levels_in_the_gap_eV": {"HSE06": ["0.06: filled, 79% on S, 15% on Cu, 6% on Sn", "0.11 (×2): filled, 84% on S, 8% on Cu, 7% on Sn", "0.15: filled, 89% on S, 8% on Sn", "0.18: filled, 78% on S, 16% on Cu, 7% on Sn", "0.56: filled, 83% on S, 12% on Cu", "0.68: filled, 86% on S, 8% on Cu, 6% on Sn", "0.82: filled, 59% on S, 36% on Cu, 6% on Sn", "0.88: filled, 64% on S, 31% on Cu, 5% on Sn"], "r²SCAN+rVV10 with spin–orbit coupling": ["0.03 (×2): filled", "0.10 (×2): filled", "0.15 (×4): filled", "0.38 (×2): filled", "0.46 (×2): filled", "0.77 (×2): filled", "0.83 (×2): filled", "1.00 (×2): filled", "1.10 (×2): filled"]}, "charge_correction_eV": 2.37, "nearest_atoms": ["Cu 0.96 0.55 -1.28", "H -1.89 -1.10 2.30", "S -0.95 -0.54 1.53", "S 0.94 -1.68 -1.48", "S -0.98 1.66 -1.48", "S 2.89 1.67 -1.50", "S 2.89 -0.60 1.57", "S 0.92 2.81 1.57", "S -2.71 -3.68 1.39", "S -4.55 -0.51 1.39", "Sn -0.84 -2.62 -0.07", "Sn -2.70 0.59 -0.07", "Sn 4.47 0.52 0.07", "Sn 2.68 3.61 0.07", "Sn -0.81 3.64 0.07", "Sn 2.74 -2.52 0.07", "Sn -4.53 -2.61 -0.06", "S -2.71 -1.56 -1.49", "S 0.90 -3.71 1.47", "S -2.77 2.64 1.47"]}], "lowest_neutral_shapes_of_the_search": [{"method": "r²SCAN+rVV10, roughly, in the small cell", "above_the_lowest_eV": 0.0, "net_spin_μB": 0, "structure": "One Cu lies 0.10 Å along the normal and 0.13 Å sideways from a site of Sn, with 5 S at 2.28 (×2), 2.30 (×2) and 2.63 Å. From it, that site's other neighbours are 1 S at 3.07 Å. One H lies 1.02 Å beyond the sheet's outer plane of atoms, leaning from its nearest atom, with 1 S at 1.35 Å. Around a taken site of Sn, S–S has closed from 3.66 to 3.20 Å. The Cu and the H are 4.43 Å apart."}, {"method": "r²SCAN+rVV10, roughly, in the small cell", "above_the_lowest_eV": 0.08, "net_spin_μB": 0, "structure": "One Cu lies 0.14 Å along the normal and 0.16 Å sideways from a site of Sn, with 5 S at 2.27 (×2), 2.30 (×2) and 2.60 Å. From it, that site's other neighbours are 1 S at 3.39 Å. One H lies 1.71 Å along the normal and 1.18 Å sideways from a site of Sn, with 1 S at 1.35 Å. Around a taken site of Sn, S–S has closed from 3.66 to 3.20 Å. The sheet bends by 0.2 Å across the cell. The Cu and the H are 2.34 Å apart."}, {"method": "r²SCAN+rVV10, roughly, in the small cell", "above_the_lowest_eV": 0.43, "net_spin_μB": 2, "structure": "One Cu lies 0.20 Å along the normal and 0.18 Å sideways from a site of Sn, with 5 S at 2.34, 2.38 (×3) and 2.41 Å. From it, that site's other neighbours are 1 S at 3.35 Å. One H lies 1.68 Å along the normal and 1.14 Å sideways from a site of Sn, with 1 S at 1.35 Å. The Cu and the H are 2.32 Å apart."}, {"method": "r²SCAN+rVV10, roughly, in the small cell", "above_the_lowest_eV": 0.77, "net_spin_μB": 0, "structure": "One S lies 1.58 Å along the normal and 0.73 Å sideways from a site of Sn, with 1 S at 2.04 Å and 1 Cu at 2.36 Å. From it, that site's other neighbours are 4 S at 3.33, 3.53, 3.81 and 3.83 Å. One Cu lies 0.73 Å along the normal and 0.14 Å sideways from a site of Sn, with 4 S at 2.21, 2.24, 2.27 and 2.36 Å. One H lies 1.67 Å along the normal and 1.17 Å sideways from a site of Sn, with 1 S at 1.43 Å. A site of S is empty, and around it Sn–Sn is 4.07 Å, against 3.66 Å in the perfect sheet. The two sites are 2.57 Å apart. The sheet bends by 0.1 Å across the cell. The Cu and the H are 2.76 Å apart."}], "run_times": ["r²SCAN+rVV10 single point in our DFT code (36 atoms): 12 s on 4 vCPUs (AMD EPYC).", "r²SCAN+rVV10 rough relaxations of the search, up to eight in turn, in our DFT code, 18 runs (37 atoms): 60 to 1,025 s each on 4 vCPUs (AMD EPYC 9755).", "relaxations with a learned potential, and not DFT (37 atoms): 6 s on one shared H100.", "r²SCAN+rVV10 single point in our DFT code, 7 runs (108 to 109 atoms): 35 to 193 s each on 16 vCPUs (AMD EPYC, AMD EPYC 9755, Intel Xeon 6975P-C).", "r²SCAN+rVV10 relaxation in our DFT code, 15 runs (109 atoms): 178 to 651 s each on 16 vCPUs (AMD EPYC 9755, Intel Xeon 6975P-C).", "HSE06 single point in our DFT code (108 atoms): 15 s on one H200.", "HSE06 relaxation in our DFT code, 18 runs (109 atoms): 15 to 45 s each on one H100.", "HSE06 search for a lower electronic state in our DFT code, 7 runs (109 atoms): 40 to 58 s each on one H100.", "r²SCAN+rVV10 search for a lower electronic state in our DFT code, 8 runs (109 atoms): 327 to 813 s each on 16 vCPUs (AMD EPYC 9755).", "screened hybrid single point in our DFT code (108 atoms): 28 s on one H200.", "screened hybrid single point with a search for a lower electronic state in our DFT code, 5 runs (109 atoms): 50 to 125 s each on one H100.", "rev-vdW-DF2 single point in our DFT code (108 atoms): 37 s on 16 vCPUs (AMD EPYC).", "rev-vdW-DF2 relaxation with a search for a lower electronic state in our DFT code, 5 runs (109 atoms): 206 to 392 s each on 16 vCPUs (AMD EPYC 9755, Intel Xeon 6975P-C).", "r²SCAN+rVV10 spin–orbit single point in our DFT code (108 atoms): 14 s on one H200.", "r²SCAN+rVV10 spin–orbit single point with a search for a lower electronic state in our DFT code, 5 runs (109 atoms): 23 to 41 s each on one H100."]}